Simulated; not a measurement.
{"formula": "Mg4Te3S", "space_group": "Pmn2_1", "property": "point defect", "of": {"defect": "I on Te's site", "site": ["Te", "2a", 0, 0.1581, 0.6114]}, "method": {"name": "HSE06 supercell at one k-point, with the atoms held where r²SCAN+rVV10 left them after a search in PBEsol, and corrected for its size", "program": "VASP 6.6.1, with our DFT code for the band gap and the permittivities, and pydefect 0.10.1 for the correction", "known_error": "Twenty donors' levels were 0.13 eV from measured ones on average, but the eight deeper than 0.1 eV were 0.3 off and the worst 1.2."}, "notes": ["Charges from +1 to −1 were calculated, in a supercell of 48 atoms whose images lie 10.5 Å apart. There, at one mean-value k-point, away from Γ, VASP relaxed twelve defect structures with PBEsol, and then, with r²SCAN+rVV10, the best at each charge that the defect held. A relaxation stops, often at its first step in the second functional, once it is predicted to gain under 4 meV more in the first or 8 meV in the second, and that gain is counted. One that runs out of steps may have up to 50 meV left. The size correction (after Kumagai and Oba) uses a static permittivity of 7.1 to 7.6 by axis. Of two sites it is on the one that is lowest at a charge of +1, by 0.02 eV in PBEsol. Its other charges were started only there, and on another site its levels may differ.", "Only the nearest neighbours are listed, so longer bonds may be left out.", "The remaining notes are on the crystal's structure and ground state.", "The gap in r²SCAN+rVV10 is typically 20 to 30% too narrow, by our tests.", "With spin–orbit coupling a gap in r²SCAN+rVV10 is usually too narrow, so it needn't be nearer the real one than the gap without."], "caution": "Some of these results are doubtful; see the notes after them.", "structure": {"cell": {"a": 8.837, "b": 7.648, "c": 7.172}, "sites": [["Mg", "2a", 0, 0.1335, 0], ["Mg", "2a", 0, 0.8259, 0.4546], ["Mg", "4b", 0.2308, 0.6783, 0.0009], ["Te", "2a", 0, 0.1581, 0.6114], ["Te", "4b", 0.2481, 0.3301, 0.1127], ["S", "2a", 0, 0.8285, 0.1112]], "relaxed_in": "r²SCAN+rVV10", "starting_structure": "a calculated one from the Alexandria database"}, "values": {"host_band_gap_eV": 3.34, "stable_charges": null, "transition_levels": [{"charges": "+1/-1", "above_valence_band_eV": null, "below_conduction_band_eV": null}]}, "ground_state": {"method": "r²SCAN+rVV10", "program": "our DFT code", "energy_above_hull_meV_per_atom": 28, "magnetic_order": "none"}, "notes_on_the_results": {"notes": ["VASP then ran HSE06 on three of the defect's structures and on the perfect cell, with the atoms held. Those are the states that were stable in r²SCAN or might become so, and the hybrid hasn't tested any other charge. The valence-band top is the perfect cell's highest level, moved by r²SCAN's step from its k-point to the true top, and the gap of 3.3 eV is HSE06's by our DFT code. These values leave out spin–orbit coupling, which narrows the ground state's gap by 0.18 eV.", "As the Fermi level rises through the gap, the defect's charge seems to go from +1 to −1. (+1/−1) isn't settled: at a charge of 0, the search for a trapped electron found only one that has at most a quarter of its orbital on any one atom, and whose depth this method can't give. Whatever that state's energy, the charges +1 and −1 cross 3.26 eV above the valence-band top and 0.07 eV below the conduction-band bottom, so the donor level is at least that deep. The charge of −1 may not be stable at all, since the state at a charge of 0 may lie lower.", "Counting from the valence-band top, the study from r²SCAN+rVV10's energies, in the same gap, has (+1/0) not settled; (0/−1) not settled. Not all of that study's levels are settled.", "At a charge of +1, it has 4 Mg at 2.97 to 3.02 Å, where Te had 4 Mg at 2.79 Å. At a charge of −1, it has 4 Mg at 2.83 to 3.17 Å, where Te had 4 Mg at 2.79 Å, and lies 0.7 Å off the site, and one Mg atom has moved 1.0 Å off its site.", "In HSE06 some of the charge is in a band at a charge of 0, so that state is left out.", "At a charge of −1 the extra electrons spread widely from each of the search's usual starting structures that settled in PBEsol, whose conduction band lies too low. So four distorted starting structures were relaxed again at a k-point where that band lies 0.40 eV higher. The lowest structure that kept those electrons localised was relaxed in r²SCAN+rVV10 at the usual k-point, and kept them there too.", "These further numbers aren't settled. A state at a charge of 0 isn't counted, since some of the charge is in a band. If it is counted, then by HSE06's own states, at +1, 0 and −1, (+1/0) lies 0.13 eV inside the conduction band. The energy of an electron in a wide orbital depends on the cell. At its one k-point, the perfect crystal's lowest empty level lies 0.53 eV above the conduction-band bottom, and the electron gains up to 0.09 eV by exchange with itself.", "HSE06 often makes so wide a gap too narrow, by a few tenths of an eV or, in the widest, by over 2 eV, so levels may lie further from one edge or both than is given, and one just inside the true gap may be missed.", "The remaining notes are on the crystal's structure and ground state.", "Learned potentials relaxed some other structures of this formula and put them higher, and DFT didn't calculate them, so one may still be lower."]}, "run_times": {"this_property": ["Our DFT code, r²SCAN single point, 2 runs (16 atoms): 15 s (24 k-points) and 38 s (96 k-points) on 4 vCPUs (AMD EPYC).", "Our DFT code, r²SCAN single point with band energies (16 atoms, 24 k-points, bands at 57 k-points): 16 s on 16 vCPUs (AMD EPYC).", "Our DFT code, r²SCAN single point with band energies, 2 runs (16 atoms): 25 s (24 k-points, bands at 11 k-points) and 28 s (54 k-points, bands at 4 k-points) on 4 vCPUs (AMD EPYC).", "Our DFT code, HSE06 single point with band energies (16 atoms, 3×3×3 k-mesh, bands at 3 k-points): 2.4 min on 16 vCPUs (AMD EPYC).", "Our DFT code, r²SCAN DFPT Γ-point phonons, permittivity and Born charges with their ground state (16 atoms, 24 k-points, further k-points of its own for the field's response): 1.7 min on 16 vCPUs (AMD EPYC).", "pydefect, finite-size charge corrections, 17 runs: 2 to 4 s each on 4 vCPUs (AMD EPYC), summing to 44 s.", "Its runs, timed or not, include those on the perfect crystal, and the semilocal search for the defect's structures."]}}